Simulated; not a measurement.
{"formula": "La6Bi2SbTe3", "space_group": "C2/m", "property": "Bader charges", "method": {"name": "r²SCAN+rVV10, with Bader's analysis of the density", "program": "our DFT code", "known_error": "In our tests on over 100 crystals, our DFT code's and VASP's mean charges of an element differed by 0.01 e in the median, and by about 0.3 e at most, in perchlorates, where our DFT code's match a calculation with all the electrons."}, "notes": ["A Bader charge is not an oxidation state: in a salt it's usually smaller, and in an alloy it also counts how the atoms share the space.", "Our own script averages the atoms' charges, and gives any maximum of the density on a bond between two like atoms of a non-metal or metalloid to those atoms.", "Electrons between the atoms, as in an electride, count as an atom's unless the density has a maximum there.", "The values leave out spin–orbit coupling."], "structure": {"cell": {"a": 20.107, "b": 4.627, "c": 9.22, "beta": 103.03}, "sites": [["La", "4i", 0.1641, 0, 0.083], ["La", "4i", 0.1669, 0, 0.5825], ["La", "4i", 0.4999, 0, 0.2436], ["Bi", "4i", 0.3334, 0, 0.6664], ["Sb", "2a", 0, 0, 0], ["Te", "2c", 0, 0, 0.5], ["Te", "4i", 0.3324, 0, 0.1663]], "relaxed_in": "r²SCAN+rVV10", "starting_structure": "a calculated one from the Alexandria database"}, "values": {"mean_charges_e": {"La": 1.54, "Bi": -1.62, "Sb": -1.73, "Te": -1.42}, "mean_basin_volumes_Å3": {"La": 24.9, "Bi": 45.9, "Sb": 44.6, "Te": 44.0}}, "ground_state": {"method": "r²SCAN+rVV10", "program": "our DFT code", "energy_above_hull_meV_per_atom": 2, "magnetic_order": "none"}, "run_times": {"this_property": ["Our DFT code, r²SCAN+rVV10 single point with Bader charges (12 atoms, 240 k-points): 28 s on 16 vCPUs (AMD EPYC)."]}}